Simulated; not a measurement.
{"formula": "RuSb2", "space_group": "Pnnm", "property": "the gap's shift by zero-point motion and by warming, and its slope", "method": {"name": "the gap with temperature, starting from the crystal as relaxed in r²SCAN", "program": "VASP 6.6.1; our DFT code; the learned potential PET-OMAD; the learned potential PET-MAD", "settings": {"functional": "r2SCAN"}, "run_in": "r²SCAN", "in_general": "Second-order perturbation theory (Allen, Heine and Cardona, non-adiabatic) shifts the ground state's band edges by PBEsol's or r²SCAN's harmonic phonons, corrected for long polar waves. Thermal expansion comes from a learned potential, which relaxes the crystal itself, and its effect from the ground state's method. Anharmonicity, spin–orbit coupling and excitons are omitted. PBE's zero-point shifts mostly lie within 25% of measured ones (Miglio and others, 2020), and slopes are usually too gentle. A run that names no functional takes r²SCAN where the tool allows that for the crystal, and otherwise PBEsol. In our tests on 15 crystals, r²SCAN's zero-point shifts were 40% over measured ones at the median. PBEsol's shifts are ABINIT's or Quantum ESPRESSO 7.5's, with our own pseudopotentials. r²SCAN's are VASP's, from displaced supercells. Our scripts join the sums and work out α, the expansion, supercells' force constants and, outside ABINIT, the longest waves."}, "values": {"zero-point_shift_of_the_gap_with_r²SCAN's_phonons_in_meV": null, "shift_of_the_gap_at_300_K_from_the_static_crystal's_with_r²SCAN's_phonons_in_meV": null, "change_of_the_gap_with_temperature_near_300_K_with_r²SCAN's_phonons_in_meV/K": null, "change_of_the_gap_with_temperature_near_300_K_at_a_fixed_lattice_with_r²SCAN's_phonons_in_meV/K": null, "zero-point_shift_of_the_gap_at_a_fixed_lattice_with_r²SCAN's_phonons_in_meV": null, "shift_of_the_gap_at_300_K_at_a_fixed_lattice_with_r²SCAN's_phonons_in_meV": null, "band_gap_at_300_K_with_r²SCAN's_phonons_in_eV": null, "Fröhlich_coupling_α_of_the_more_strongly_coupled_carrier_with_r²SCAN's_phonons": null}, "structure": {"cell": {"a": 5.979, "b": 6.714, "c": 3.214}, "sites": [["Ru", "2a", 0, 0, 0], ["Sb", "4g", 0.1825, 0.3588, 0]], "relaxed_in": "r²SCAN", "starting_structure": "a measured one from the Crystallography Open Database"}, "notes_on_the_results": {"notes": ["The gap with temperature, by the non-adiabatic theory of Allen, Heine and Cardona in VASP, with r²SCAN's electrons and harmonic phonons in the ground state's own cell: not settled. In r²SCAN its gap is only 0.15 eV, which is under the 0.2 eV from which this project trusts the theory. What was calculated follows, but may be far off, and counts as no value. Between the ground state's band edges this calculation has a gap of 0.15 eV.", "At a fixed lattice, zero-point motion moves the valence edge (at the zone-boundary point k = (0.5, 0.5, 0.5)) by +25 meV and the conduction edge (at a point near k = (0, 0, 0.28)) by −22, and so the gap by −46. At 300 K these are +58, −44 and −102 meV.", "For comparison, the long-range field of polar phonons alone would bind a hole by 7 meV (α = 0.25, with ⟨√m⟩² = 0.41 electron masses), and an electron by 9 meV (α = 0.33, with ⟨√m⟩² = 0.76 electron masses). That is Fröhlich's αħω, with ε∞ = 21.6, ε₀ = 34.4 and a mean polar phonon of 28 meV. The Born charges and ε∞ are by perturbation theory in our DFT code, with r²SCAN.", "The phonons' mean energy is 20 meV. The atoms' root mean square displacements along one axis at 0 and 300 K are, in pm: Ru 3.2 and 5.8; Sb 3.2 and 6.5.", "The thermal expansion is by the quasi-harmonic approximation to first order, in the learned potential PET-OMAD, on a structure that the potential relaxed and DFT didn't. Put on the ground state's own cell, it changes the volume by +0.36% at 0 K and +0.96% at 300 K, by which temperature it has changed a by +0.43%, b by +0.20% and c by +0.33%. In r²SCAN that moves the gap by −1 and −6 meV, with a slope of −0.020 meV/K near 300 K. A second learned potential, PET-MAD, gives its own expansion, likewise of a structure that it relaxed, by which the gap in r²SCAN moves by +1 and +1 meV, with a slope of +0.002 meV/K. Such potentials' expansions are typically 10 to 20% off measurement, and they often err on which axis expands more.", "In all, the gap lies −48 meV from the static crystal's at 0 K, and −108 meV at 300 K. Near 300 K it changes by −0.297 meV/K: −0.277 by vibrations and −0.020 by expansion. With r²SCAN's static gap of 0.15 eV, that leaves 0.04 eV at 300 K. None of these shifts is settled.", "The phonons were calculated in one supercell, of 72 atoms and with one wave vector for its electrons, and interpolated to a mesh of 16×12×28, with a correction for longer polar waves. Halving that mesh moves the shifts at 0 and 300 K by 4 and 0 meV, and the slope by 0.02 meV/K. The gap is narrower than any on which the supercell's one wave vector has been tested, so that may screen the vibrations wrongly. Spin–orbit coupling is left out, which with Sb can change an edge and its shift."], "on_the_method": {"caveats": ["A second learned potential, PET-MAD, gives its own expansion, likewise of a structure that it relaxed, by which the gap in r²SCAN moves by +1 and +1 meV, with a slope of +0.002 meV/K. Such potentials' expansions are typically 10 to 20% off measurement, and they often err on which axis expands more."]}}, "run_times": {"this_calculation": ["Our DFT code, r²SCAN DFPT permittivity and Born charges with their ground state (6 atoms, 300 k-points, 1,600-point k-mesh for the field's response in a reduced basis): 92 s on 16 vCPUs (AMD EPYC).", "The learned potential PET-OMAD, relaxation, and quasi-harmonic phonons in supercells (6-atom unit cell): 1.8 min on 4 vCPUs (AMD EPYC).", "Our DFT code, r²SCAN single point, 7 runs (6 atoms, 300 k-points): 6 to 7 s each on 4 vCPUs (AMD EPYC), summing to 48 s.", "Our DFT code, r²SCAN single point with band energies, 11 runs (6 atoms, 168 k-points): from 5 s (bands at 10 k-points) to 12 s (bands at 170 k-points) on 4 vCPUs (AMD EPYC), summing to 1.8 min.", "The learned potential PET-MAD, relaxation, and quasi-harmonic phonons in supercells (6-atom unit cell): 2.7 min on 4 vCPUs (AMD EPYC)."]}}